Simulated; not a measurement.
{"reaction": "[Pd(H₂O)₄]²⁺ + C₃H₄N₂ ⇌ [Pd(C₃H₄N₂)(H₂O)₃]²⁺ + H₂O", "what": "Binding of C₃H₄N₂, to give Pd(II) with 1 × imidazole, at a net charge of +2", "ligand": {"name": "imidazole", "as_a_neutral_molecule": "C₃H₄N₂", "SMILES_without_its_movable_protons,_and_with_its_donors_numbered": "c1c[n-:1]c[n:2]1"}, "about": "An equilibrium in water at 25 °C and infinite dilution, of the sort that decides what wet etches, cleans and polishes dissolve and keep in solution. A complex here has one central atom, and is given in its lowest form found, with whatever number of bound waters that has. Ions and ligands are crossed to fill series, so many of these species would really precipitate, polymerise or react further, or form too slowly to be seen, and none of that is considered.", "series": ["Binding of C₃H₄N₂, to give M(II) with 1 × imidazole, at a net charge of +2", "Binding of L, with a charge of 0, to give Pd(II) with 1 × L, at a net charge of +2", "Binding of C₃H₄N₂, to give Pd(II) with n × imidazole, at a net charge of +2"], "method": {"solvent": "There are two models of the water, both inside a continuum. The fuller one gives each solute 12 explicit outer waters, beyond any that are bound to its centre. The other has no outer waters. The continuum has no hydrogen bonds, and hydrates small or highly charged ions too weakly, so without outer waters a reaction that neutralises charge is often too favourable by many powers of ten.", "structures": "The learned potential OrbMol-v2, with a cheap continuum and corrections from DFT, searched the number of bound waters, the donors, the protons' places, the shape and the conformation. The lowest forms were then relaxed in B3LYP-D4 by PySCF, in C-PCM water with SMD's radii, with def2-SVP on H to F, def2-TZVP on heavier atoms (less the main groups' f functions), and diffuse functions on N, chalcogens and halogens. They were ranked by their free energy in ωB97M-V, the main method, less 8 kJ/mol for each bound water, which is our estimate of its gain from outer waters. The lowest was given outer waters, as were any close second and any likely form with one or two more bound waters, which may last only among outer ones. The lowest of those was then taken, by that method and the potential's vibrations, or by DFT's own where those were in doubt. It's used in every method. The model with no outer waters uses the form from which that cluster was begun, which needn't be its own lowest. Except under its clusters, a species is described below as it is with no outer waters.", "outer_waters": "The learned potential searched about 250 arrangements of the outer waters on that form, and B3LYP-D4 relaxed the whole of the likeliest cluster in which the solute keeps its protons and ligands. Its vibrations are from one-sided differences of DFT's forces, less the potential's estimate of their anharmonic error. A solute X has the chemical potential of X(H₂O)₁₂, less that of (H₂O)₁₂ at a twelfth of the liquid's concentration. One minimum so stands for the liquid's many arrangements. Bound waters may come off as it relaxes, which leaves more than 12 outer ones, and those further ones are subtracted at water's own chemical potential. The solute's conformation isn't searched again among the waters, so it may keep an inner hydrogen bond that they would really open. A free ligand, or an ion with only water's ligands, usually has the mean of two or three independent searches. Any CCSD(T) value with outer waters is ωB97M-V's, plus what CCSD(T) changes in the reaction without them, in which each proton is for this counted as H₃O⁺ less H₂O. There is none if a species has another form among the waters.", "free_energies": "All methods share the terms for nuclear motion: a rigid rotor with B3LYP-D4's unscaled harmonic vibrations, from differences of its forces, with Grimme's free-rotor entropy for modes under about 100 cm⁻¹. Small imaginary wavenumbers, which waters' nearly free turns often give, count as real. The terms include the spin's multiplicity and the symmetry number, which for a complex and its clusters is that of its donors on the nearest ideal polyhedron, halved if it's chiral and its ligand isn't. A linear complex has the whole molecule's, if that is larger. Other forms, conformers and orbital degeneracy aren't counted. Solutes are at 1 mol/L, and water is the pure liquid.", "energies": "Final energies are single points by PySCF, in the def2-TZVPD basis with density fitting, in SMD's continuum of water at 25 °C, with SMD18's radii for Br and I and at least 2 Å for each metal. Elements past Kr have def2's scalar-relativistic core potentials, and there is no other relativity, no spin–orbit coupling and no counterpoise correction. The second continuum is C-PCM, with 1.2 times the van der Waals radii (1.32 Å for H, and at least 2.4 Å for metals) and no surface tensions. The values in a vacuum are on the same structures. There most ions with two or more negative charges don't bind their last electrons, which only the basis holds in. CCSD(T) is a composite estimate of its basis limit in a vacuum, with ωB97M-V's solvation energy added: Hartree–Fock in quadruple zeta, MP2's correlation extrapolated from triple and quadruple zeta (both by PySCF), and Psi4's DLPNO-CCSD(T) less its local MP2 in triple zeta, with its normal cut-offs, but for a tight one on pairs and looser ones on triples. The bases are jun-cc-pV(n+d)Z for H, B to F and Al to Cl, cc-pwCVnZ for the d block, and aug-cc-pwCVnZ less its highest diffuse shell for the heavier p block, with core potentials from Cu on. The d block's outer cores and the heavier p block's d shells are correlated, and other cores are frozen. On 14 small reactions of ours, the local approximation was 0.014 eV (0.6% of their mean size) from canonical CCSD(T) on average, and at most 0.04 eV (3%), and bound every complex a little too weakly.", "water": "With outer waters, a water molecule's chemical potential is the step from (H₂O)₁₂ to (H₂O)₁₃, by the means of about 16 searches of each. Without them, it's that of one molecule in the continuum, at 55.34 mol/L.", "properties": "Charges, spins and Wiberg's bond orders are of ωB97M-V's orbitals in SMD, in intrinsic atomic orbitals that are built on the free atoms' Hartree–Fock orbitals. The frontier levels are that calculation's too, where the lowest empty one is often a diffuse state, and the dipole is about the centre of mass.", "tests": "Of 464 species that were searched again with twice the starts, 13 came out over 14 kJ/mol lower with outer waters, which is 2.5 powers of ten in a constant, and 13 as much higher. The largest fall was 25 kJ/mol. Of 925 searches of outer waters on ions that had several, 1 ended over 25 kJ/mol above their middle one, or the lower of two. Such a stray is left out, but wouldn't be noticed in a complex with a ligand, which nearly always has only one. In 189 reactions with no outer waters, ωB97M-V/def2-QZVPPD was 2.9 kJ/mol from the main method on average (4.2% of their free energies' mean size). In 189 reactions with no outer waters, ωB97M-V by Psi4 was 0.9 kJ/mol from the main method on average (1.3% of their free energies' mean size).", "runs": "The runs below include those on rival forms, whose warnings needn't apply to the forms that are used."}, "doubts": ["Some of these results are doubtful; see the notes after them."], "results": [{"model": "with 12 outer waters", "equation": "[Pd(H₂O)₄]²⁺ + C₃H₄N₂ ⇌ [Pd(C₃H₄N₂)(H₂O)₃]²⁺ + H₂O", "known_error": "Against 553 binding constants that were measured, or follow from measured constants, ωB97M-V's values with 12 outer waters were 2.5 powers of ten off on average (50% of their mean size), with a mean error of +1.8. The other methods' average misses were: PBE0-D3(BJ) 3.3, r²SCAN-D4 2.9, CCSD(T) 2.5 (on 131). Between like-charged cases that differ only in the ion or the ligand, the 2741 changes were off by 67% of their measured mean size, and 92% of the 1754 of a power of ten or more had the right sign. Within one oxidation state, the 2708 changes were off by 67% of their measured mean size, and 92% of the 1736 of a power of ten or more had the right sign. The check of ωB97M-V, whose marks were 2 powers of ten, 50% and 85%, was missed. For the 270 with a ligand that we class, like this one, as binding by one donor, the mean error was +0.3, with a standard deviation of 1.9. For the 78 with this case's charges, the mean error was +2.4, with a standard deviation of 1.8. For the 11 with this ion, the mean error was +0.3, with a standard deviation of 1.9. For the 24 with this ligand, the mean error was +1.0, with a standard deviation of 1.2.", "scatter": "Independent searches of one solute's outer waters scatter by about 6 kJ/mol, which here is a standard deviation of about 1.3 in the value.", "log₁₀ K of binding": {"ωB97M-V": 11.6, "PBE0-D3(BJ)": 12.7, "r²SCAN-D4": 11.8, "CCSD(T)": 12.8}, "agreement": "The 4 methods agree in sign, and span 1.2, or 10% of ωB97M-V's value. They share the structures and the model of the water, whose errors aren't in that spread."}, {"model": "with no outer waters", "equation": "[Pd(H₂O)₄]²⁺ + C₃H₄N₂ ⇌ [Pd(C₃H₄N₂)(H₂O)₃]²⁺ + H₂O", "known_error": "Against 553 binding constants that were measured, or follow from measured constants, ωB97M-V's values with no outer waters were 9.3 powers of ten off on average (185% of their mean size), with a mean error of +9.3. The other methods' average misses were: PBE0-D3(BJ) 10.0, r²SCAN-D4 10.1, LC-ωPBE-D3(BJ) 10.4, CCSD(T) 9.1 (on 188). Between like-charged cases that differ only in the ion or the ligand, the 2741 changes were off by 121% of their measured mean size, and 93% of the 1754 of a power of ten or more had the right sign. Within one oxidation state, the 2708 changes were off by 120% of their measured mean size, and 93% of the 1736 of a power of ten or more had the right sign. The check of ωB97M-V, whose marks were 2 powers of ten, 50% and 85%, was missed. For the 270 with a ligand that we class, like this one, as binding by one donor, the mean error was +6.9, with a standard deviation of 5.1. For the 78 with this case's charges, the mean error was +4.3, with a standard deviation of 3.5. For the 11 with this ion, the mean error was +6.0, with a standard deviation of 3.2. For the 24 with this ligand, the mean error was +1.2, with a standard deviation of 1.1.", "log₁₀ K of binding": {"ωB97M-V": 12.9, "PBE0-D3(BJ)": 14.2, "r²SCAN-D4": 13.9, "LC-ωPBE-D3(BJ)": 14.7, "CCSD(T)": 14.1}, "agreement": "The 5 methods agree in sign, and span 1.8, or 14% of ωB97M-V's value. They share the structures and the model of the water, whose errors aren't in that spread.", "in_another_continuum": {"ωB97M-V in C-PCM": 16.2}}], "free_energy's_parts_kJ_per_mol": {"ωB97M-V energy in a vacuum": -231.7, "ωB97M-V SMD solvation": 144.0, "B3LYP-D4 nuclear motion, with spin and symmetry": 13.7, "total with no outer waters": -73.9, "ωB97M-V change to the model with outer waters": 7.4, "total with 12 outer waters": -66.5}, "species": [{"species": "[Pd(H₂O)₄]²⁺", "spin": "singlet", "spins_tried": ["singlet"], "coordination_number": 4, "shape": "square planar", "bonds_to_the_centre": [{"donor": "H₂O", "B3LYP-D4_lengths_Å": [2.037, 2.037, 2.039, 2.039], "ωB97M-V_bond_orders": [0.34, 0.34, 0.33, 0.33]}], "ωB97M-V_charges_e": {"Pd": 1.11, "H₂O, on average": 0.22}, "most_positive_proton": {"on": "O", "ωB97M-V_charge_e": 0.457, "B3LYP-D4_bond_length_Å": 0.976}, "ωB97M-V_levels_eV": {"highest filled": -11.048, "lowest empty": -1.159}, "ωB97M-V_dipole_D": 3.67, "ωB97M-V_SMD_solvation_energy_kJ_per_mol": -980.7, "CCSD_T1_diagnostic": 0.0158, "B3LYP-D4_zero_point_energy_kJ_per_mol": 270.7, "B3LYP-D4_symmetric_stretch_of_the_bonds_to_the_centre_cm⁻¹": 446, "symmetry_number": 8, "searched": {"relaxations by the learned potential": 264, "constitutions ranked by DFT": 4, "forms that DFT began to relax": 5}, "its_clusters_with_outer_waters": [{"hydrogen_bonds_given_to_the_outer_waters": 8, "hydrogen_bonds_taken_from_them": 2, "ωB97M-V_charge_on_them_e": 0.71, "B3LYP-D4_bonds_to_the_centre_Å": {"H₂O": [2.032, 2.036, 2.036, 2.044]}, "ωB97M-V_chemical_potential_less_that_with_no_outer_waters_kJ_per_mol": -66.3}, {"hydrogen_bonds_given_to_the_outer_waters": 8, "hydrogen_bonds_taken_from_them": 2, "ωB97M-V_charge_on_them_e": 0.65, "B3LYP-D4_bonds_to_the_centre_Å": {"H₂O": [2.03, 2.038, 2.04, 2.048]}, "ωB97M-V_chemical_potential_less_that_with_no_outer_waters_kJ_per_mol": -47.0}, {"hydrogen_bonds_given_to_the_outer_waters": 8, "hydrogen_bonds_taken_from_them": 2, "ωB97M-V_charge_on_them_e": 0.74, "B3LYP-D4_bonds_to_the_centre_Å": {"H₂O": [2.034, 2.034, 2.035, 2.043]}, "ωB97M-V_chemical_potential_less_that_with_no_outer_waters_kJ_per_mol": -60.4}]}, {"species": "C₃H₄N₂", "spin": "singlet", "the_ligands'_movable_protons_are_on": {"ring N": 1}, "most_positive_proton": {"on": "N", "ωB97M-V_charge_e": 0.364, "B3LYP-D4_bond_length_Å": 1.018}, "ωB97M-V_most_negative_donor's_charge_e": -0.49, "ωB97M-V_levels_eV": {"highest filled": -8.855, "lowest empty": 1.302}, "ωB97M-V_dipole_D": 5.42, "ωB97M-V_SMD_solvation_energy_kJ_per_mol": -39.2, "CCSD_T1_diagnostic": 0.0121, "B3LYP-D4_zero_point_energy_kJ_per_mol": 186.9, "symmetry_number": 1, "searched": {"relaxations by the learned potential": 132, "constitutions ranked by DFT": 1, "forms that DFT began to relax": 1}, "its_clusters_with_outer_waters": [{"hydrogen_bonds_given_to_the_outer_waters": 1, "hydrogen_bonds_taken_from_them": 1, "ωB97M-V_charge_on_them_e": -0.06, "ωB97M-V_chemical_potential_less_that_with_no_outer_waters_kJ_per_mol": 12.3}, {"hydrogen_bonds_given_to_the_outer_waters": 1, "hydrogen_bonds_taken_from_them": 2, "ωB97M-V_charge_on_them_e": -0.07, "ωB97M-V_chemical_potential_less_that_with_no_outer_waters_kJ_per_mol": 14.3}, {"hydrogen_bonds_given_to_the_outer_waters": 1, "hydrogen_bonds_taken_from_them": 2, "ωB97M-V_charge_on_them_e": -0.08, "ωB97M-V_chemical_potential_less_that_with_no_outer_waters_kJ_per_mol": 11.4}]}, {"species": "[Pd(C₃H₄N₂)(H₂O)₃]²⁺", "spin": "singlet", "spins_tried": ["singlet"], "coordination_number": 4, "shape": "square planar", "opposite_each_other": ["H₂O and H₂O", "H₂O and ring N of C₃H₄N₂"], "bonds_to_the_centre": [{"donor": "ring N of C₃H₄N₂", "B3LYP-D4_lengths_Å": [1.974], "ωB97M-V_bond_orders": [0.5]}, {"donor": "H₂O", "B3LYP-D4_lengths_Å": [2.051, 2.053, 2.083], "ωB97M-V_bond_orders": [0.32, 0.31, 0.26]}], "ωB97M-V_charges_e": {"Pd": 1.03, "C₃H₄N₂": 0.36, "H₂O, on average": 0.2}, "the_ligands'_movable_protons_are_on": {"ring N": 1}, "most_positive_proton": {"on": "O", "ωB97M-V_charge_e": 0.454, "B3LYP-D4_bond_length_Å": 0.975}, "ωB97M-V_levels_eV": {"highest filled": -9.631, "lowest empty": -0.698}, "ωB97M-V_dipole_D": 2.49, "ωB97M-V_SMD_solvation_energy_kJ_per_mol": -845.0, "CCSD_T1_diagnostic": 0.0158, "B3LYP-D4_zero_point_energy_kJ_per_mol": 396.6, "symmetry_number": 2, "searched": {"relaxations by the learned potential": 352, "constitutions ranked by DFT": 8, "forms that DFT began to relax": 5}, "B3LYP-D4_harmonic_wavenumbers_cm⁻¹": "35 75 79 101 116 161 167 192 216 240 269 291 404 420 462 606 620 624 648 663 682 750 753 805 811 854 890 927 975 1077 1098 1142 1218 1285 1377 1464 1546 1586 1590 1594 1602 3281 3292 3299 3587 3696 3701 3708 3768 3770 3777", "B3LYP-D4_atoms_Å": "Pd 0.000 0.000 0.000; C 2.392 -3.045 -1.485; C 1.903 -1.765 -1.516; N 1.028 -1.624 -0.453; C 0.982 -2.781 0.206; N 1.801 -3.655 -0.401; H 3.099 -3.562 -2.128; H 2.113 -0.952 -2.205; H 0.386 -2.997 1.089; O 0.683 -0.122 1.932; O -1.082 1.702 0.519; O -0.782 0.103 -1.893; H 0.390 0.630 2.479; H -0.823 -0.755 -2.354; H -1.852 1.848 -0.060; H -0.266 0.692 -2.475; H 1.656 -0.136 1.997; H 1.951 -4.618 -0.101; H -0.552 2.518 0.458", "its_clusters_with_outer_waters": [{"hydrogen_bonds_given_to_the_outer_waters": 7, "hydrogen_bonds_taken_from_them": 1, "ωB97M-V_charge_on_them_e": 0.63, "B3LYP-D4_bonds_to_the_centre_Å": {"ring N of C₃H₄N₂": [1.989], "H₂O": [2.037, 2.041, 2.065]}, "ωB97M-V_chemical_potential_less_that_with_no_outer_waters_kJ_per_mol": -46.9}], "the_first_cluster's_B3LYP-D4_atoms_Å": "Pd 0.000 0.000 0.000; C 3.367 -2.297 -0.852; C 2.375 -1.419 -1.208; N 1.588 -1.194 -0.094; C 2.088 -1.917 0.908; N 3.164 -2.595 0.477; H 4.188 -2.724 -1.422; H 2.176 -0.941 -2.162; H 1.698 -1.961 1.921; O 0.595 0.546 1.870; O -1.663 1.222 0.074; O -0.503 -0.602 -1.884; H -0.149 0.560 2.538; H -1.482 -0.811 -1.979; H -1.811 1.757 -0.760; H -0.292 0.137 -2.531; H 1.003 1.466 1.843; H 3.740 -3.235 1.056; H -1.729 1.863 0.856; O 4.778 -4.350 1.985; H 4.287 -5.076 2.403; H 5.246 -3.919 2.719; O -2.043 2.762 2.135; H -1.390 3.486 2.252; H -1.843 2.099 2.833; O -3.742 -0.531 0.457; H -4.587 -0.060 0.519; H -3.055 0.172 0.350; O -4.045 1.103 -3.287; H -3.736 0.220 -2.961; H -3.989 1.053 -4.253; O -3.066 -1.169 -2.130; H -3.431 -1.101 -1.217; H -3.261 -2.080 -2.457; O 0.055 1.478 -3.419; H -0.110 1.370 -4.368; H -0.692 2.029 -3.082; O -2.929 -1.524 2.891; H -3.297 -1.216 2.027; H -3.701 -1.694 3.452; O -2.101 2.577 -2.169; H -2.344 3.511 -2.082; H -2.868 2.123 -2.617; O -1.386 0.548 3.642; H -1.127 0.469 4.572; H -1.981 -0.228 3.446; O 1.754 2.905 1.746; H 1.113 3.631 1.934; H 2.056 3.061 0.838; O -0.152 4.809 2.349; H -0.051 5.246 3.210; H -0.273 5.531 1.712; O -3.589 -3.702 -3.044; H -2.789 -4.156 -3.354; H -4.186 -3.712 -3.809"}], "notes_on_the_results": {"doubts": ["[Pd(H₂O)₄]²⁺: In a cluster with outer waters: It has an imaginary wavenumber of 133i cm⁻¹, which was counted as real, so it may not be a minimum.", "[Pd(C₃H₄N₂)(H₂O)₃]²⁺: In a cluster with outer waters: It has an imaginary wavenumber of 101i cm⁻¹, which was counted as real, so it may not be a minimum."]}, "run_times": ["a search by a learned potential (OrbMol-v2, with a cheap continuum), with single points by B3LYP-D4 in C-PCM water in PySCF, 3 runs (3 to 13 atoms): 18 to 76 s each on 8 vCPUs (AMD EPYC).", "relaxation of the likeliest forms by B3LYP-D4 in C-PCM water, in PySCF, 3 runs (3 to 13 atoms): 17 to 424 s each on 4 vCPUs (AMD EPYC).", "a search by a learned potential (OrbMol-v2, with a cheap continuum), with single points and forces by B3LYP-D4 in C-PCM water in PySCF, 3 runs (13 to 19 atoms): 104 to 359 s each on 8 vCPUs (AMD EPYC).", "vibrations by B3LYP-D4 in C-PCM water, in PySCF, 3 runs (3 to 13 atoms): 5 to 297 s each on 4 vCPUs (AMD EPYC).", "def2-TZVPD single points in PySCF, in four functionals in SMD water, and in ωB97M-V also in C-PCM and a vacuum, 9 runs (3 to 19 atoms): 11 to 700 s each on 4 vCPUs (AMD EPYC).", "a search of outer waters by a learned potential (OrbMol-v2, with a cheap continuum), 7 runs (45 to 55 atoms): 503 to 1,131 s each on 32 vCPUs (AMD EPYC, Intel Xeon).", "relaxation with outer waters by B3LYP-D4 in C-PCM water, in PySCF, 7 runs (45 to 55 atoms): 362 to 1,097 s each on 16 vCPUs (AMD EPYC, Intel Xeon).", "vibrations with outer waters by B3LYP-D4 in C-PCM water, in PySCF, 11 runs (45 to 55 atoms): 1,059 to 2,022 s each on 32 vCPUs (AMD EPYC, Intel Xeon).", "def2-TZVPD single points in PySCF, in three functionals in SMD water, 7 runs (45 to 55 atoms): 519 to 1,729 s each on 16 vCPUs (AMD EPYC, Intel Xeon).", "relaxation of the likeliest forms by B3LYP-D4 in C-PCM water, in PySCF (19 atoms): 327 s on 8 vCPUs (AMD EPYC).", "vibrations by B3LYP-D4 in C-PCM water, in PySCF (19 atoms): 253 s on 16 vCPUs (AMD EPYC)."]}